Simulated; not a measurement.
{"series": "The electrode's outermost Ti site at interface 1, in a stack of orthorhombic Hf₀.₅Zr₀.₅O₂ between TiN(111) electrodes, by what takes it", "what_changes": "what takes it", "about": "These values are gathered from the members' own records, and the series may have further members that aren't given here. A pair of members is compared in the methods that have both. The methods disagree on it if two put it in opposite orders, each by more than any stated margin, and it's otherwise too close to tell if one is within that margin. Signs are counted likewise. A percentage is null where the mean size is within the margin. Agreement between methods doesn't show that they're right.", "quantities": [{"quantity": "the formation energy at the electrode's Fermi level, with atoms from their elements, in eV", "methods_and_checks": ["Plane-wave PAW DFT, with waves that fade out about a cutoff of 510 eV and end at 561, a shifted 2×2×1 k-mesh and 0.2 eV of Gaussian smearing, extrapolated to none. The meta-GGA r²SCAN relaxed all the atoms, and so did the screened hybrid HSE06 for a defect that was put over 3.5 Å into the oxide. The other values, with the meta-GGA LAK's and the GGA PBEsol's, are single points on r²SCAN's structures. Each functional's last run had a search for lower electronic states, and a free spin unless a note says otherwise. A hybrid gives the oxide the widest gap of these, and is the least suited to the metal. Against 10 measured barriers for electrons, in stacks with stoichiometric interfaces, HSE06 was 1.34 eV off on average (42% of their size), mostly too low. That failed our check, as it did no better between like cases than predicting no change. Against 8 measured barriers for electrons, in stacks with oxidised interfaces, HSE06 was 0.80 eV off on average (25% of their size), mostly too low. That failed our check, as it did no better between like cases than predicting no change. A defect's shift of the barrier had the measured sign in 9 of 9 cases in HSE06, as a median over sites, though 7 of those medians were under 0.1 eV. No formation energy or size of a shift was checked. The cell is neutral, so any charge on the defect comes from the electrodes, whose Fermi level sets it. Every value is for this cell's 6.3 × 10¹³ defects per cm², with no correction to a lone defect. Inside the oxide that density favours smaller charges, lowers a positive defect's levels and raises a negative one's. No value has vibrations or temperature. The site lies in the electrode's outer plane at interface 1, where Ti137 had three N, one O and one Zr."], "members": [{"member": "Al", "note": "In r²SCAN N117 has left its site, 1.1 Å inside the electrode from interface 1, for a place 2.9 Å away and 1.3 Å from the electrode's outer plane at interface 1. So the values are of the defect together with that rearrangement. In HSE06, LAK, r²SCAN and PBEsol the oxide's inner atoms hold a little charge at the Fermi level, in the tails of the electrode's states or in states of their own. With a free spin HSE06 makes a false magnet of this electrode (0.10 μB on its average atom), so its values here have no spin. In LAK the spins of far atoms differ from the clean stack's, which adds noise to that energy.", "HSE06": 0.97, "LAK": 1.28, "r²SCAN": 1.22, "PBEsol": 1.18}, {"member": "a vacancy", "note": "In r²SCAN Zr162 has left its own site and taken the Ti's, so the values include that move, and the vacancy is no longer at the place given. In r²SCAN N116 has left its site, 1.2 Å inside the electrode from interface 1, for a place 3.1 Å away and 1.3 Å from the electrode's outer plane at interface 1. So the values are of the defect together with that rearrangement. In r²SCAN the bonding also changed over 5 Å from the defect (O186–Zr234), which is particular to this model, and the bands' shifts include that dipole. Atoms there moved by up to 0.9 Å, so in another cell the energy could differ by half an eV or more. The barrier's shift is this form's, and not the defect's in general. In r²SCAN another form, in which no atom has left its site, is 1.09 eV higher, and at this cell's density shifts it by −0.04 eV instead of +0.26. In HSE06, LAK, r²SCAN and PBEsol the oxide's inner atoms hold a little charge at the Fermi level, in the tails of the electrode's states or in states of their own. With a free spin HSE06 makes a false magnet of this electrode (0.10 μB on its average atom), so its values here have no spin. In LAK the spins of far atoms differ from the clean stack's, which adds noise to that energy.", "HSE06": 0.87, "LAK": 1.18, "r²SCAN": 1.17, "PBEsol": 1.07}], "agreement": {"margin": 0.05, "all methods": {"on_each_member's_sign": {"agree": 2, "disagree": 0}, "on_each_pair's_order": {"agree": 0, "disagree": 0, "too_close_to_tell": 1}}, "LAK against HSE06": {"on_each_member's_sign": {"agree": 2, "disagree": 0}, "on_each_pair's_order": {"agree": 1, "disagree": 0}, "mean_difference": 0.31, "mean_absolute_difference_as_percent_of_the_mean_size": 33.7, "mean_absolute_difference_in_changes_between_members_as_percent_of_their_mean_size": 0.0}, "r²SCAN against HSE06": {"on_each_member's_sign": {"agree": 2, "disagree": 0}, "on_each_pair's_order": {"agree": 0, "disagree": 0, "too_close_to_tell": 1}, "mean_difference": 0.275, "mean_absolute_difference_as_percent_of_the_mean_size": 29.9, "mean_absolute_difference_in_changes_between_members_as_percent_of_their_mean_size": 50.0}, "PBEsol against HSE06": {"on_each_member's_sign": {"agree": 2, "disagree": 0}, "on_each_pair's_order": {"agree": 1, "disagree": 0}, "mean_difference": 0.205, "mean_absolute_difference_as_percent_of_the_mean_size": 22.3, "mean_absolute_difference_in_changes_between_members_as_percent_of_their_mean_size": 10.0}}}, {"quantity": "the shift of the electron barrier at the nearer interface, in eV", "methods_and_checks": ["Plane-wave PAW DFT, with waves that fade out about a cutoff of 510 eV and end at 561, a shifted 2×2×1 k-mesh and 0.2 eV of Gaussian smearing, extrapolated to none. The meta-GGA r²SCAN relaxed all the atoms, and so did the screened hybrid HSE06 for a defect that was put over 3.5 Å into the oxide. The other values, with the meta-GGA LAK's and the GGA PBEsol's, are single points on r²SCAN's structures. Each functional's last run had a search for lower electronic states, and a free spin unless a note says otherwise. A hybrid gives the oxide the widest gap of these, and is the least suited to the metal. Against 10 measured barriers for electrons, in stacks with stoichiometric interfaces, HSE06 was 1.34 eV off on average (42% of their size), mostly too low. That failed our check, as it did no better between like cases than predicting no change. Against 8 measured barriers for electrons, in stacks with oxidised interfaces, HSE06 was 0.80 eV off on average (25% of their size), mostly too low. That failed our check, as it did no better between like cases than predicting no change. A defect's shift of the barrier had the measured sign in 9 of 9 cases in HSE06, as a median over sites, though 7 of those medians were under 0.1 eV. No formation energy or size of a shift was checked. The cell is neutral, so any charge on the defect comes from the electrodes, whose Fermi level sets it. Every value is for this cell's 6.3 × 10¹³ defects per cm², with no correction to a lone defect. Inside the oxide that density favours smaller charges, lowers a positive defect's levels and raises a negative one's. No value has vibrations or temperature. The site lies in the electrode's outer plane at interface 1, where Ti137 had three N, one O and one Zr."], "members": [{"member": "Al", "note": "In r²SCAN N117 has left its site, 1.1 Å inside the electrode from interface 1, for a place 2.9 Å away and 1.3 Å from the electrode's outer plane at interface 1. So the values are of the defect together with that rearrangement. In HSE06, LAK, r²SCAN and PBEsol the oxide's inner atoms hold a little charge at the Fermi level, in the tails of the electrode's states or in states of their own. With a free spin HSE06 makes a false magnet of this electrode (0.10 μB on its average atom), so its values here have no spin. In LAK the spins of far atoms differ from the clean stack's, which adds noise to that energy.", "HSE06": 0.04, "LAK": 0.04, "r²SCAN": 0.03, "PBEsol": 0.03}, {"member": "a vacancy", "note": "In r²SCAN Zr162 has left its own site and taken the Ti's, so the values include that move, and the vacancy is no longer at the place given. In r²SCAN N116 has left its site, 1.2 Å inside the electrode from interface 1, for a place 3.1 Å away and 1.3 Å from the electrode's outer plane at interface 1. So the values are of the defect together with that rearrangement. In r²SCAN the bonding also changed over 5 Å from the defect (O186–Zr234), which is particular to this model, and the bands' shifts include that dipole. Atoms there moved by up to 0.9 Å, so in another cell the energy could differ by half an eV or more. The barrier's shift is this form's, and not the defect's in general. In r²SCAN another form, in which no atom has left its site, is 1.09 eV higher, and at this cell's density shifts it by −0.04 eV instead of +0.26. In HSE06, LAK, r²SCAN and PBEsol the oxide's inner atoms hold a little charge at the Fermi level, in the tails of the electrode's states or in states of their own. With a free spin HSE06 makes a false magnet of this electrode (0.10 μB on its average atom), so its values here have no spin. In LAK the spins of far atoms differ from the clean stack's, which adds noise to that energy.", "HSE06": 0.3, "LAK": 0.27, "r²SCAN": 0.26, "PBEsol": 0.22}], "agreement": {"margin": 0.02, "all methods": {"on_each_member's_sign": {"agree": 2, "disagree": 0}, "on_each_pair's_order": {"agree": 1, "disagree": 0}}, "LAK against HSE06": {"on_each_member's_sign": {"agree": 2, "disagree": 0}, "on_each_pair's_order": {"agree": 1, "disagree": 0}, "mean_difference": -0.015, "mean_absolute_difference_as_percent_of_the_mean_size": 8.8, "mean_absolute_difference_in_changes_between_members_as_percent_of_their_mean_size": 11.5}, "r²SCAN against HSE06": {"on_each_member's_sign": {"agree": 2, "disagree": 0}, "on_each_pair's_order": {"agree": 1, "disagree": 0}, "mean_difference": -0.025, "mean_absolute_difference_as_percent_of_the_mean_size": 14.7, "mean_absolute_difference_in_changes_between_members_as_percent_of_their_mean_size": 11.5}, "PBEsol against HSE06": {"on_each_member's_sign": {"agree": 2, "disagree": 0}, "on_each_pair's_order": {"agree": 1, "disagree": 0}, "mean_difference": -0.045, "mean_absolute_difference_as_percent_of_the_mean_size": 26.5, "mean_absolute_difference_in_changes_between_members_as_percent_of_their_mean_size": 26.9}}}]}